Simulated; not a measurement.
{"formula": "CrIrAl2", "space_group": "Fm-3m", "property": "magnetocrystalline anisotropy and orbital moments", "method": {"name": "r²SCAN with spin–orbit coupling, by second variation with a local stand-in for r²SCAN's exchange–correlation kernel in the spins' response", "program": "dft", "known_error": "We haven't tested its orbital moments against measurements."}, "notes": ["Orbital moments are means over a site's atoms, within atomic spheres, in second variation, and positive where parallel to the atom's spin.", "The finest k-mesh has 729 points, with 43 empty bands and a smearing of 0.1 eV.", "The remaining notes are on the crystal's structure and ground state.", "r²SCAN can give a metal moments that are too large, or that the real one lacks, and can choose the wrong order."], "values": {"anisotropy_constant_MJ_per_m3": null, "spin_magnetisation_T": 0.69, "orbital_moments_μB": {"spins along a": {"Cr": 0.027, "Al": 0.004}}}, "structure": {"cell": {"a": 6.035}, "sites": [["Cr", "4a", 0, 0, 0], ["Ir", "4b", 0.5, 0.5, 0.5], ["Al", "8c", 0.25, 0.25, 0.25]], "relaxed_in": "r²SCAN", "starting_structure": "a calculated one from the Alexandria database"}, "ground_state": {"method": "r²SCAN", "program": "dft", "energy_above_hull_meV_per_atom": 0, "magnetic_order": "ferromagnetic"}, "notes_on_the_results": {"notes": ["Spin–orbit coupling is added to the collinear state by second variation. In r²SCAN the spin moments within atomic spheres are Cr 3.08 μB.", "The crystal and its order are cubic, so to second order in the coupling no direction is favoured. The fourth-order constant that is left isn't calculated. In a metal it is usually some hundredths of a MJ/m³, but can be much more where an atom has a large orbital moment."]}, "run_times": {"this_property": ["r²SCAN single point with force-theorem magnetic anisotropy (4 atoms, 9×9×9 k-mesh, spin-polarised): 10 s on 4 vCPUs (AMD EPYC)."]}}